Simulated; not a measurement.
{"series": "Guests put into the same voids of amorphous Ru₃₇Ta₃₇N₂₆, in which only the guest changes", "guest": "Zr", "host": "amorphous Ru₃₇Ta₃₇N₂₆", "what": "One extra Zr atom, put in turn into each cell's roomiest void and the roomiest that lies 4.5 Å or more from that, and the lowest way that was found out of the place in which it comes to rest. That can be the site of a host atom, which it has pushed away. These are single hops, often uphill or with neighbours moving too, and not a path across the film.", "method": "Plane-wave PAW DFT in our DFT code, in neutral cells at the host's own lattice, with a Gaussian smearing of 0.1 eV and no vibrational terms. r²SCAN relaxed the atoms to about 0.025 eV/Å, and ran climbing-image elastic bands to 0.06, at the one k-point (¼, ¼, ¼) and without the program's default test that a top has only one unstable direction. Its energies are single points with a search for lower electronic states, on a shifted 2×2×2 mesh, with a smooth cutoff centred on 510 eV, and are extrapolated to no smearing. PBEsol and RPBE have the same structures, scaled to the host's volume in that functional, with no relaxation or search of their own, so a very low barrier can come out negative. They start from r²SCAN's state, or for a foreign guest from V to Ni afresh, with a moment on it.", "search": "The learned potential PET-MAD-S 1.6 let the guest fall, up to six times, to any lower state that it found within 2 Å or behind a barrier under 0.3 eV. It then pulled it in up to 16 directions until it rested in a well 2 Å or more away, and relaxed up to six of those paths. r²SCAN ran up to four of the lowest. From r²SCAN's start, another learned potential then made bands to up to 32 points around the guest, and r²SCAN ran up to three of the lowest. Where r²SCAN met a lower start, both searches proposed again from there, for up to six rounds in all. r²SCAN's lowest band from the last start that moves the guest 1.8 Å or more is given, with any that ends in a well preferred. In 1 of the voids a like guest's result pointed to a much lower path or site, so its path, or its whole structure with this guest in its place, was tried too, with more rounds from any lower start. ", "definitions": "The solution energy is the cell's with the guest, less the host's and that of an atom of the guest's element. Where the host relaxed to a lower state once the guest was taken out, that state is the reference (host_settled_by_eV). The barrier is the path's top over its start, and the top over the element is the sum of those two. Any settling of the glass along the path counts in its top and end. Where the guest's resting place includes the chief moves of a still lower state, which the same cell reached once a guest was taken out in another run, that one is the reference (host_settled_in_another_run_by_eV). An element's reference is its crystal, relaxed in each functional: hexagonal close-packed Zr. A rate is (kT/h) exp(−barrier/kT), with that prefactor assumed, for a guest that is already at the start. It ignores the hop back, and so is no rate of diffusion. Neighbours lie within 0.45 Å of the sum of the two covalent radii. Charges and volumes are Bader's, and are null where the program warned of unstable basins at or beside the guest, and for Be, whose charges proved erratic. Moments are Hirshfeld's, and in a host that is otherwise no magnet a small one on the cell alone may be an artefact. atoms_near lists those within 3.6 Å of the guest, by their x, y and z from it in Å. band is at the one k-point, and gives each image's distance of the guest from its start in Å, and its energy in eV. Of the other bands, an unfinished one was usually stopped as too high, so its top is no saddle, and one to no well ends under 0.05 eV below its top. band's_warnings are the program's own codes. estimated_change_at_a_relaxed_volume_eV comes from the pressures and the bulk modulus, and isn't included in any value.", "lab_check": "This missed its check. It rests on three loose measurements of Cu's activation energy, with a mark of 25% on average. The last probably includes the energy of solution, and our mean top over the element is 58% under it. We found no value that we could use for amorphous Ta–N, Ta–Si–N, Ti–Si–N, W–N or a carbide. In 32 scored cases in metallic glasses the same barrier was on average 53% off, and too low in all. So these single hops' barriers and rates shouldn't be taken for those of long-range diffusion. No solution energy was checked.", "known_errors": "Sites differ, so in nitrides and carbides a case's mean solution energy has a standard error of about 0.24 eV (34% of its typical size), and its mean barrier one of 0.23 eV (18%). In other hosts those are 0.16 eV (26%) and 0.18 eV (16%). A missed path leaves a barrier too high, and a missed site leaves a solution energy too high and usually its barrier too low. A settling of the glass that no run exposed counts as binding, and leaves a solution energy too low. The later rounds of the search lowered the first round's top by over 0.1 eV in 161 of 791 voids. In 5% of hops the motion across the top is chiefly the host's, so the barrier of the guest's own step may differ. In 15 cases, a search twice as hard from another seed moved 90 solution energies by a mean of 0.24 eV (31% of their mean size): 22 down and 14 up by over 0.1 eV, and at worst by 2.0. It moved 88 barriers by a mean of 0.29 eV (22% of their mean size): 22 down and 24 up by over 0.1 eV, and at worst by 2.5. It moved those 15 cases' mean barriers by a mean of 0.16 eV (12% of their mean size). Going from the one k-point to the mesh moved 1309 barriers of voids and vacancies by a mean of 0.05 eV (5% of their mean size), and a 3×3×3 mesh then moved 16 voids' barriers by a mean of 0.02 eV (1% of their mean size). VASP's r²SCAN, on the same structures, differed from 23 barriers by a mean of 0.005 eV (0.5% of their mean size). The test of a top's order left 13 voids' barriers unchanged, 12 of them in metallic glasses. Three more, in trial cells of nitrides, gave no comparison, as the repeat found a lower start. No larger cell was tried.", "the_host": {"cells": "3 periodic cells with no surface, chosen from four or five for a low energy and no strong Bragg peak, though so small a cell can be partly ordered or demixed. Learned potentials quenched them from the melt (NEP89, under 1 GPa, at about 40 and 100 K/ps), with springs to keep hot anions from pairing. The learned PET-MAD-S 1.6 annealed each briefly and kept whichever of 540 or more local disturbances, swaps of unlike atoms among them, lowered it, and r²SCAN relaxed it to about zero stress. Such a glass can still settle further, and a deposited film can be more porous, less pure or crystalline.", "atoms_in_a_cell": {"N": 28, "Ru": 40, "Ta": 40}, "in_r²SCAN_without_spin": {"density_g_cm3": 13.24, "one_cell's_rough_bulk_modulus_GPa": 230, "states_at_the_Fermi_level_per_eV_and_atom": 0.48, "mean_Bader_charges_e": {"N": -1.59, "Ru": -0.57, "Ta": 1.68}}}, "over_the_voids": {"solution_energy_eV": {"count": 6, "mean": {"PBEsol": -1.08, "RPBE": -0.68}, "r²SCAN's_range": [0.4], "r²SCAN's_standard_error": 0.31, "methods'_agreement_beyond_0.05_eV": {"on_each_member's_sign": {"agree": 6, "disagree": 0}, "on_each_pair's_order": {"agree": 13, "disagree": 2}}}, "barrier_eV": {"count": 6, "mean": {"r²SCAN": 1.98, "PBEsol": 2.13, "RPBE": 1.81}, "r²SCAN's_range": [1.09, 2.93], "r²SCAN's_standard_error": 0.28, "methods'_agreement_beyond_0.05_eV": {"on_each_member's_sign": {"agree": 6, "disagree": 0}, "on_each_pair's_order": {"agree": 15, "disagree": 0}}}, "top_over_the_element_eV": {"count": 6, "mean": {"r²SCAN": 1.16, "PBEsol": 1.05}, "r²SCAN's_standard_error": 0.49, "methods'_agreement_beyond_0.05_eV": {"on_each_member's_sign": {"agree": 6, "disagree": 0}, "on_each_pair's_order": {"agree": 12, "disagree": 2, "too_close_to_tell": 1}}}}, "voids": [{"cell": 1, "solution_energy_eV": {"r²SCAN": -0.85, "PBEsol": -0.66, "RPBE": -1.02}, "barrier_eV": {"r²SCAN": 2.27, "PBEsol": 2.26, "RPBE": 2.17}, "top_over_the_element_eV": {"r²SCAN": 1.42, "PBEsol": 1.61, "RPBE": 1.14}, "end_over_start_eV": {"r²SCAN": 2.04, "PBEsol": 1.89, "RPBE": 1.95}, "log10_of_the_hop's_rate_per_s": {"100 °C": {"r²SCAN": -17.7, "PBEsol": -17.7, "RPBE": -16.4, "spread": 1.3}, "400 °C": {"r²SCAN": -3.8, "PBEsol": -3.8, "RPBE": -3.1, "spread": 0.7}}, "host_settled_in_another_run_by_eV": {"r²SCAN": 0.14}, "in_r²SCAN": {"start's_distance_from_the_void_Å": 0.5, "at_the_start": {"neighbours": {"N": {"count": 3, "shortest_Å": 2.06, "mean_Å": 2.22}, "Ru": {"count": 5, "shortest_Å": 2.5, "mean_Å": 2.71}, "Ta": {"count": 6, "shortest_Å": 2.89, "mean_Å": 3.24}}, "charge_e": 1.72, "volume_Å³": 11.2, "moment_μB": 0.0}, "host_atoms_displaced_over_1_Å_at_the_start": {"Ru": 1}, "rise_in_the_cell's_pressure_on_insertion_GPa": 5.47, "estimated_change_at_a_relaxed_volume_eV": {"solution_energy": -0.52, "barrier": -0.07}, "at_the_top": {"neighbours": {"N": {"count": 4, "shortest_Å": 2.04, "mean_Å": 2.17}, "Ru": {"count": 3, "shortest_Å": 2.56, "mean_Å": 2.87}, "Ta": {"count": 9, "shortest_Å": 2.87, "mean_Å": 3.38}}, "charge_e": 1.9, "volume_Å³": 11.5, "moment_μB": 0.0, "cell's_moment_μB": 0.6}, "moving_most_across_the_top": "N, 2.1 Å from the guest", "at_the_end": {"neighbours": {"N": {"count": 5, "shortest_Å": 2.21, "mean_Å": 2.31}, "Ru": {"count": 3, "shortest_Å": 2.53, "mean_Å": 2.89}, "Ta": {"count": 7, "shortest_Å": 2.81, "mean_Å": 3.19}}, "charge_e": 1.84, "volume_Å³": 11.8, "moment_μB": 0.0}, "jump_Å": 2.58, "neighbours_left_behind": 8, "other_atoms_that_moved_over_1_Å": ["N 1.1"], "band": [[0.0, 0.0], [0.4, 1.12], [1.2, 1.73], [1.7, 1.94], [2.0, 2.22], [2.3, 2.12], [2.6, 1.95]], "other_bands'_tops_eV": ["2.43 (unfinished)"], "moved_with_spin": false, "rise_in_the_cell's_pressure_from_start_to_top_GPa": 0.32}}, {"cell": 1, "took_the_site_of_a_host_atom": "Ta", "solution_energy_eV": {"PBEsol": -1.06, "RPBE": -0.68}, "barrier_eV": {"r²SCAN": 2.93, "PBEsol": 3.3, "RPBE": 2.5}, "top_over_the_element_eV": {"PBEsol": 2.24, "RPBE": 1.82}, "end_over_start_eV": {"r²SCAN": 0.62, "PBEsol": 0.97, "RPBE": 0.61}, "log10_of_the_hop's_rate_per_s": {"100 °C": {"r²SCAN": -26.7, "PBEsol": -31.7, "RPBE": -20.8, "spread": 10.9}, "400 °C": {"r²SCAN": -8.8, "PBEsol": -11.6, "RPBE": -5.5, "spread": 6.1}}, "in_r²SCAN": {"start's_distance_from_the_void_Å": 1.9, "at_the_start": {"neighbours": {"N": {"count": 4, "shortest_Å": 2.07, "mean_Å": 2.37}, "Ru": {"count": 4, "shortest_Å": 2.61, "mean_Å": 3.08}, "Ta": {"count": 9, "shortest_Å": 2.94, "mean_Å": 3.15}}, "charge_e": 1.76, "volume_Å³": 12.3, "moment_μB": 0.0, "atoms_near": "N 0.34 1.53 -1.36; N 0.90 -1.30 -1.59; N -0.13 0.45 2.21; Ru -1.53 -2.02 0.65; N 2.73 0.77 0.55; Ta -2.15 0.15 2.00; Ru -0.11 2.57 1.50; Ta 1.07 -2.85 -0.15; Ta -1.73 1.88 -1.71; Ru -3.04 -0.21 -0.54; Ta -1.35 -1.87 -2.08; Ta 1.85 2.52 -0.14; Ta 0.60 0.33 -3.07; Ta 0.32 -1.60 2.81; Ta 1.82 1.00 2.51; Ta 3.04 -0.73 -1.34; N 2.77 -2.01 0.44"}, "host_atoms_displaced_over_1_Å_at_the_start": {"N": 1, "Ru": 4, "Ta": 1}, "rise_in_the_cell's_pressure_on_insertion_GPa": 2.74, "estimated_change_at_a_relaxed_volume_eV": {"solution_energy": -0.14, "barrier": -0.44}, "at_the_top": {"neighbours": {"N": {"count": 3, "shortest_Å": 2.09, "mean_Å": 2.12}, "Ru": {"count": 3, "shortest_Å": 2.66, "mean_Å": 3.0}, "Ta": {"count": 8, "shortest_Å": 2.73, "mean_Å": 3.2}}, "charge_e": 1.71, "volume_Å³": 11.9, "moment_μB": 0.0}, "moving_most_across_the_top": "the guest", "at_the_end": {"neighbours": {"N": {"count": 5, "shortest_Å": 2.22, "mean_Å": 2.44}, "Ru": {"count": 4, "shortest_Å": 2.77, "mean_Å": 3.05}, "Ta": {"count": 10, "shortest_Å": 3.06, "mean_Å": 3.3}}, "charge_e": 1.9, "volume_Å³": 12.1, "moment_μB": 0.0}, "jump_Å": 3.09, "neighbours_left_behind": 9, "other_atoms_that_moved_over_1_Å": ["Ta 3.2", "Ta 2.8", "Ta 2.3", "Ru 2.1", "N 2.0"], "band": [[0.0, 0.0], [0.1, 0.1], [0.2, 1.11], [0.3, 0.96], [0.5, 2.15], [0.9, 3.07], [1.8, 2.29], [2.6, 1.54], [2.9, 1.21], [3.0, 1.42], [3.1, 0.72]], "other_bands'_tops_eV": ["3.07", "4.04 (unfinished)", "5.76 (unfinished)", "6.02 (unfinished)", "6.43 (unfinished)"], "moved_with_spin": false, "rise_in_the_cell's_pressure_from_start_to_top_GPa": 2.78}}, {"cell": 2, "barrier_eV": {"PBEsol": 1.25, "RPBE": 1.27}, "end_over_start_eV": {"PBEsol": 0.88, "RPBE": 1.07}, "log10_of_the_hop's_rate_per_s": {"100 °C": {"r²SCAN": -7.0, "PBEsol": -4.0, "RPBE": -4.3, "spread": 3.0}, "400 °C": {"r²SCAN": 2.1, "PBEsol": 3.8, "RPBE": 3.6, "spread": 1.7}}, "in_r²SCAN": {"start's_distance_from_the_void_Å": 0.7, "at_the_start": {"neighbours": {"N": {"count": 5, "shortest_Å": 2.17, "mean_Å": 2.21}, "Ta": {"count": 9, "shortest_Å": 3.0, "mean_Å": 3.22}}, "charge_e": 1.97, "volume_Å³": 12.9, "moment_μB": 0.0}, "host_atoms_displaced_over_1_Å_at_the_start": {}, "rise_in_the_cell's_pressure_on_insertion_GPa": 0.82, "estimated_change_at_a_relaxed_volume_eV": {"solution_energy": -0.01, "barrier": -0.01}, "at_the_top": {"neighbours": {"N": {"count": 5, "shortest_Å": 2.2, "mean_Å": 2.33}, "Ru": {"count": 1, "shortest_Å": 3.65, "mean_Å": 3.65}, "Ta": {"count": 10, "shortest_Å": 2.81, "mean_Å": 3.3}}, "charge_e": 1.76, "volume_Å³": 13.7, "moment_μB": 0.0}, "moving_most_across_the_top": "the guest", "at_the_end": {"neighbours": {"N": {"count": 5, "shortest_Å": 2.28, "mean_Å": 2.34}, "Ru": {"count": 1, "shortest_Å": 3.03, "mean_Å": 3.03}, "Ta": {"count": 9, "shortest_Å": 2.64, "mean_Å": 3.15}}, "charge_e": 1.59, "volume_Å³": 13.7, "moment_μB": 0.0}, "jump_Å": 2.96, "neighbours_left_behind": 9, "other_atoms_that_moved_over_1_Å": ["N 1.4"], "band": [[0.0, 0.0], [0.1, 0.13], [0.2, 0.13], [0.7, 0.08], [1.0, 0.15], [1.3, 0.34], [1.6, 0.49], [1.9, 1.09], [2.3], [2.8, 1.43], [3.0, 1.18]], "other_bands'_tops_eV": ["1.98", "2.80 (unfinished)", "2.93 (unfinished)", "4.75 (unfinished)", "5.07 (unfinished)"], "moved_with_spin": false, "rise_in_the_cell's_pressure_from_start_to_top_GPa": 0.24}}, {"cell": 2, "solution_energy_eV": {"r²SCAN": -1.4, "PBEsol": -1.71, "RPBE": -1.1}, "barrier_eV": {"r²SCAN": 1.09, "PBEsol": 1.19, "RPBE": 0.96}, "top_over_the_element_eV": {"r²SCAN": -0.31, "PBEsol": -0.52, "RPBE": -0.14}, "end_over_start_eV": {"r²SCAN": -0.03, "PBEsol": 0.0, "RPBE": -0.14}, "log10_of_the_hop's_rate_per_s": {"100 °C": {"r²SCAN": -1.8, "PBEsol": -3.2, "RPBE": -0.1, "spread": 3.1}, "400 °C": {"r²SCAN": 5.0, "PBEsol": 4.2, "RPBE": 5.9, "spread": 1.7}}, "host_settled_by_eV": {"r²SCAN": 0.04}, "in_r²SCAN": {"start's_distance_from_the_void_Å": 0.6, "at_the_start": {"neighbours": {"N": {"count": 6, "shortest_Å": 2.13, "mean_Å": 2.28}, "Ru": {"count": 1, "shortest_Å": 3.25, "mean_Å": 3.25}, "Ta": {"count": 10, "shortest_Å": 2.77, "mean_Å": 3.22}}, "charge_e": 2.0, "volume_Å³": 11.0, "moment_μB": 0.0}, "host_atoms_displaced_over_1_Å_at_the_start": {"N": 1, "Ta": 1}, "rise_in_the_cell's_pressure_on_insertion_GPa": 1.76, "estimated_change_at_a_relaxed_volume_eV": {"solution_energy": 0.04, "barrier": -0.03}, "at_the_top": {"neighbours": {"N": {"count": 5, "shortest_Å": 2.07, "mean_Å": 2.21}, "Ru": {"count": 1, "shortest_Å": 3.63, "mean_Å": 3.63}, "Ta": {"count": 9, "shortest_Å": 2.86, "mean_Å": 3.27}}, "charge_e": 1.95, "volume_Å³": 12.0, "moment_μB": 0.0}, "moving_most_across_the_top": "Ta, 3.5 Å from the guest", "at_the_end": {"neighbours": {"N": {"count": 3, "shortest_Å": 2.05, "mean_Å": 2.19}, "Ru": {"count": 3, "shortest_Å": 2.72, "mean_Å": 3.01}, "Ta": {"count": 9, "shortest_Å": 3.02, "mean_Å": 3.32}}, "charge_e": 1.79, "volume_Å³": 13.0, "moment_μB": 0.0}, "jump_Å": 2.08, "neighbours_left_behind": 8, "other_atoms_that_moved_over_1_Å": ["Ta 2.1", "Ru 1.5", "N 1.5", "N 1.2", "N 1.0"], "band": [[0.0, 0.0], [0.1, 0.08], [0.1, 0.17], [0.2, 0.19], [0.3, 0.44], [0.6, 1.1], [0.8], [1.0, 1.12], [1.6, 0.9], [2.0, 0.29], [2.1, 0.0]], "other_bands'_tops_eV": ["1.65", "2.36", "1.96 (unfinished)", "2.63 (unfinished)", "2.98 (unfinished)"], "moved_with_spin": false, "rise_in_the_cell's_pressure_from_start_to_top_GPa": 1.0}}, {"cell": 3, "solution_energy_eV": {"r²SCAN": -0.48, "PBEsol": -0.87, "RPBE": -0.28}, "barrier_eV": {"r²SCAN": 2.43, "PBEsol": 2.64, "RPBE": 2.29}, "top_over_the_element_eV": {"r²SCAN": 1.95, "PBEsol": 1.78, "RPBE": 2.0}, "end_over_start_eV": {"r²SCAN": 1.78, "PBEsol": 2.3, "RPBE": 1.74}, "log10_of_the_hop's_rate_per_s": {"100 °C": {"r²SCAN": -20.0, "PBEsol": -22.8, "RPBE": -18.0, "spread": 4.8}, "400 °C": {"r²SCAN": -5.1, "PBEsol": -6.7, "RPBE": -4.0, "spread": 2.7}}, "in_r²SCAN": {"start's_distance_from_the_void_Å": 0.5, "at_the_start": {"neighbours": {"N": {"count": 5, "shortest_Å": 2.03, "mean_Å": 2.18}, "Ru": {"count": 3, "shortest_Å": 3.24, "mean_Å": 3.44}, "Ta": {"count": 9, "shortest_Å": 2.82, "mean_Å": 3.21}}, "charge_e": 1.98, "volume_Å³": 11.3, "moment_μB": 0.0}, "host_atoms_displaced_over_1_Å_at_the_start": {"N": 1}, "rise_in_the_cell's_pressure_on_insertion_GPa": 2.42, "estimated_change_at_a_relaxed_volume_eV": {"solution_energy": -0.11, "barrier": -0.1}, "at_the_top": {"neighbours": {"N": {"count": 4, "shortest_Å": 2.08, "mean_Å": 2.14}, "Ru": {"count": 2, "shortest_Å": 2.54, "mean_Å": 2.76}, "Ta": {"count": 7, "shortest_Å": 2.75, "mean_Å": 3.12}}, "charge_e": 1.87, "volume_Å³": 11.2, "moment_μB": 0.0}, "moving_most_across_the_top": "Ru, 2.5 Å from the guest", "at_the_end": {"neighbours": {"N": {"count": 4, "shortest_Å": 2.09, "mean_Å": 2.24}, "Ru": {"count": 4, "shortest_Å": 2.74, "mean_Å": 2.98}, "Ta": {"count": 6, "shortest_Å": 2.77, "mean_Å": 3.01}}, "charge_e": 1.83, "volume_Å³": 11.4, "moment_μB": 0.0}, "jump_Å": 2.36, "neighbours_left_behind": 9, "other_atoms_that_moved_over_1_Å": ["Ru 2.0", "Ru 1.4", "N 1.1", "Ta 1.0"], "band": [[0.0, 0.0], [0.4, 0.54], [1.1, 1.66], [1.6, 2.13], [2.0, 2.45], [2.2, 2.22], [2.2, 1.75], [2.2, 1.76], [2.3, 1.29], [2.4, 1.64], [2.4, 1.73]], "band's_warnings": ["neb_end_point"], "other_bands'_tops_eV": ["2.45", "2.54", "3.44 (unfinished)"], "moved_with_spin": false, "rise_in_the_cell's_pressure_from_start_to_top_GPa": 0.9}}, {"cell": 3, "solution_energy_eV": {"r²SCAN": 0.4, "PBEsol": 0.12, "RPBE": 0.56}, "barrier_eV": {"r²SCAN": 1.69, "PBEsol": 2.1, "RPBE": 1.69}, "top_over_the_element_eV": {"r²SCAN": 2.09, "PBEsol": 2.22, "RPBE": 2.24}, "end_over_start_eV": {"r²SCAN": 1.43, "PBEsol": 1.79, "RPBE": 1.39}, "log10_of_the_hop's_rate_per_s": {"100 °C": {"r²SCAN": -10.0, "PBEsol": -15.5, "RPBE": -9.9, "spread": 5.6}, "400 °C": {"r²SCAN": 0.5, "PBEsol": -2.6, "RPBE": 0.5, "spread": 3.1}}, "in_r²SCAN": {"start's_distance_from_the_void_Å": 1.9, "at_the_start": {"neighbours": {"N": {"count": 3, "shortest_Å": 2.18, "mean_Å": 2.37}, "Ru": {"count": 3, "shortest_Å": 2.48, "mean_Å": 2.57}, "Ta": {"count": 10, "shortest_Å": 2.91, "mean_Å": 3.32}}, "charge_e": 1.59, "volume_Å³": 12.4, "moment_μB": 0.0, "atoms_near": "N -0.87 2.00 0.15; N 1.15 1.14 1.77; Ru 2.05 -1.04 -0.93; N -2.48 -0.44 -0.15; Ru -1.53 -1.27 1.59; Ru 1.20 -1.14 2.11; Ta -1.91 -0.07 -2.20; Ta -0.82 1.59 2.45; Ta 0.90 3.01 0.35; Ta 0.86 0.49 -3.03; Ta 2.99 0.89 0.86; Ta -0.16 -3.29 0.62; N 2.52 2.13 -0.70; Ta -2.91 1.72 0.27; Ta -0.87 2.84 -1.86; Ta 0.27 -2.45 -2.59"}, "host_atoms_displaced_over_1_Å_at_the_start": {"N": 1, "Ta": 1}, "rise_in_the_cell's_pressure_on_insertion_GPa": 2.67, "estimated_change_at_a_relaxed_volume_eV": {"solution_energy": -0.14, "barrier": -0.09}, "at_the_top": {"neighbours": {"N": {"count": 2, "shortest_Å": 2.26, "mean_Å": 2.49}, "Ru": {"count": 6, "shortest_Å": 2.64, "mean_Å": 2.94}, "Ta": {"count": 7, "shortest_Å": 2.83, "mean_Å": 3.1}}, "charge_e": 1.52, "volume_Å³": 12.8, "moment_μB": 0.0}, "moving_most_across_the_top": "Ta, 2.8 Å from the guest", "at_the_end": {"neighbours": {"N": {"count": 1, "shortest_Å": 2.24, "mean_Å": 2.24}, "Ru": {"count": 5, "shortest_Å": 2.5, "mean_Å": 2.68}, "Ta": {"count": 7, "shortest_Å": 2.84, "mean_Å": 3.05}}, "charge_e": 1.37, "volume_Å³": 12.2, "moment_μB": 0.0}, "jump_Å": 2.72, "neighbours_left_behind": 8, "other_atoms_that_moved_over_1_Å": ["Ru 2.2", "Ta 1.8"], "band": [[0.0, 0.0], [0.2, 0.2], [0.7, 0.31], [0.8, 0.73], [0.9, 1.26], [1.1, 1.04], [1.4, 1.43], [1.9, 1.77], [2.1, 1.83], [2.5, 1.76], [2.7, 1.58]], "other_bands'_tops_eV": ["2.17 (unfinished)", "2.70 (unfinished)", "3.51 (unfinished)"], "moved_with_spin": false, "rise_in_the_cell's_pressure_from_start_to_top_GPa": 0.75}}], "run_times": ["a search for paths on the learned potential PET-MAD-S 1.6 (109 atoms): 2,216 s on 16 vCPUs (AMD EPYC).", "r²SCAN relaxations and elastic bands in our DFT code, for a guest in a void, 20 runs (109 atoms): 32 to 152 s each on one H100.", "searches for saddles and their ends with a learned potential, and not DFT, 8 runs (109 atoms): 40 to 183 s each on one shared H100.", "searches for lower electronic states, and single points in r²SCAN, PBEsol and RPBE, in our DFT code, 8 runs (108 to 109 atoms): 47 to 169 s each on one H100.", "a search for paths on the learned potential PET-MAD-S 1.6, 5 runs (109 atoms): 1,374 to 1,903 s each on 4 vCPUs (Intel Xeon).", "r²SCAN relaxation of an element's crystal in our DFT code (2 atoms): 12 s on 8 vCPUs (AMD EPYC).", "PBEsol relaxation of an element's crystal in our DFT code (2 atoms): 8 s on 8 vCPUs (AMD EPYC).", "RPBE relaxation of an element's crystal in our DFT code (2 atoms): 9 s on 8 vCPUs (AMD EPYC).", "searches for lower electronic states, and single points in r²SCAN, PBEsol and RPBE, in our DFT code, 2 runs (108 atoms): 45 to 55 s each on one H200."]}